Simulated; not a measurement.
{"material": "amorphous SiO₂/largely crystalline HfO₂ with an oxide layer of 75% Lu and 25% Be", "family": "dipole layers between amorphous silica and largely crystalline hafnia", "design": {"dopant": "Lu", "codopant": "Be", "share": 25}, "added_cations_1e14_per_cm2": {"Be": 1.81, "Lu": 5.44}, "method": "Learned potentials made this structure. NEP89 quenched the two films, and PET-MAD relaxed them, and then, with every mass set to 25 u, melted the middle of the stack at 5000 K, held it at 3200 K for 4.5 ps, cooled it to 1400 K in 9 ps and then to 100 K, and relaxed it. r²SCAN at 500 eV (PAW, Γ point, dipole correction) then relaxed it for up to 12 steps, towards 0.12 eV/Å. Atoms tagged 0 stayed where the potentials put them, and those tagged 2 moved as one body. The undoped stacks' and crystalline oxides' values were calculated beforehand in the DFT code, with the same PAW files. A threshold shift is the vacuum step of a blank, which is the same stack with a layer of HfO₂, less this stack's.", "check_against_measurements": "This method missed its check: for six elements, differences between mean shifts were 0.32 V off, where 0.25 was allowed and predicting no change gives 0.44. That supports a large change's direction, and not its size. The other quantities are unchecked. No measured shift was compared for Be. No measured shift was compared for Lu.", "limits": "There is no silicon channel, gate metal or fixed charge, and the layer was put at the interface by hand. The potentials have no explicit long-range electrostatics. PET-MAD's energies favour large dipoles more than r²SCAN's do, so it probably exaggerates differences between layers. The slab's free faces can set its gap. The melt's height is fixed by an assumed volume for each oxide, which the added thickness mostly repeats.", "note": "This is one small glass. Its step scatters from glass to glass by 0.6 to 1.2 V, depending on the layer, so only the mean of many is a prediction. A state's shares are as the DFT code divides it among the atoms, and another division would give other shares.", "zero_of_the_shifts": "The blank only adds HfO₂ to HfO₂, which should shift nothing, yet its vacuum step lies 0.26 ± 0.05 V from that of the stack with no layer, for an unknown cause. So the zero of these shifts is unsure by about that much, and those from the blank were mostly more negative than the measured ones. This layer's mean shift is negative from the blank and positive from the stack with no layer, so the calculation doesn't show which way it moves a threshold.", "threshold_shift_of_all_cells_V": {"mean": -0.246, "standard_error": 0.077, "cells": 128, "mean_from_the_stack_with_no_layer": 0.019}, "r2SCAN": {"vacuum_step_hafnia_less_silica_eV": -1.458, "slab_gap_eV": 4.168, "highest_filled_state_shares": {"Si": 0.03, "O": 0.87, "Hf": 0.0, "Lu": 0.1, "Be": 0.0}, "lowest_empty_state_shares": {"Si": 0.0, "O": 0.39, "Hf": 0.6, "Lu": 0.0, "Be": 0.0}, "threshold_shift_V": -0.684, "largest_force_left_eV_per_angstrom": 0.455, "dopants": {"Be": {"effective_coordination_number": 2.91, "oxygen_bond_angstrom": 1.556, "share_of_its_oxygens_on_Si": 0.17, "share_of_its_oxygens_on_Hf": 0.67}, "Lu": {"effective_coordination_number": 5.14, "oxygen_bond_angstrom": 2.205, "share_of_its_oxygens_on_Si": 0.5, "share_of_its_oxygens_on_Hf": 0.5}}, "Si_O_Si_bridges": 41, "oxygens_on_one_Si": 14, "O_O_bonds": 0}, "structure_from_the_learned_potentials": {"cell_angstrom": [10.5, 10.5, 29.0], "elements": "Si Si O O O Si O Si Si O O Si O O Si O O O O O O Si O O Si Si Si Si O O O Si O O O O Si O Si O O O O O Si O O O Si O O Si O Si O O Si O O O Si O Si O O O O O Si O Si O Hf O Hf O O O O O O O O O Hf Hf Hf Hf O O O O O O O Hf Hf Hf O O O O O Hf Hf O O O O Hf O Hf O O O Hf O Hf Hf O Hf O O Hf O O O O Hf Hf Hf O Hf O O O O O Hf O Hf O O O O O Lu O O O Lu O Be Lu Lu O O O O Lu Lu Be O", "tags": "1101001110111000010010110100001001100010000000110111110001011111001110111111111111212121212221121122212222212222121221221212122121211121211112221111111111111111111", "positions_angstrom": [[9.313, 6.15, 11.958], [5.767, 7.555, 9.658], [6.332, 1.3, 5.34], [2.782, 1.979, 10.233], [5.314, 8.679, 8.548], [4.929, 1.329, 6.194], [6.079, 3.725, 16.078], [8.105, 3.531, 10.714], [9.57, 0.792, 11.662], [9.841, 3.925, 7.067], [6.669, 3.542, 11.471], [3.75, 10.034, 15.726], [1.118, 3.448, 11.624], [1.359, 10.039, 5.587], [8.41, 9.022, 7.534], [3.289, 8.158, 5.767], [5.456, 6.79, 6.564], [8.999, 4.712, 11.326], [3.045, 9.826, 7.78], [9.927, 9.384, 7.105], [4.534, 6.647, 10.182], [8.284, 3.799, 7.529], [2.698, 0.392, 12.316], [10.147, 0.682, 13.168], [10.483, 0.13, 6.232], [8.871, 7.722, 16.178], [7.74, 1.018, 6.115], [6.879, 6.454, 7.258], [4.402, 2.863, 6.274], [0.426, 1.409, 7.102], [0.414, 0.949, 10.743], [3.821, 6.833, 6.546], [3.861, 0.31, 5.504], [6.035, 9.63, 13.235], [6.552, 1.773, 13.663], [8.003, 7.577, 6.929], [0.567, 2.962, 7.494], [3.082, 6.84, 8.025], [1.217, 2.333, 10.429], [7.867, 2.301, 7.101], [8.279, 9.181, 9.126], [9.19, 0.723, 5.361], [6.716, 6.516, 8.877], [3.444, 5.372, 5.92], [4.472, 10.071, 8.553], [1.948, 3.514, 6.919], [5.045, 1.511, 11.589], [4.111, 10.243, 10.103], [2.856, 9.693, 6.15], [8.35, 6.5, 13.181], [8.694, 2.07, 11.152], [3.441, 5.807, 9.279], [6.686, 8.126, 10.919], [5.848, 0.354, 14.201], [8.104, 3.951, 9.121], [0.556, 2.949, 9.112], [3.469, 4.04, 6.869], [1.732, 4.343, 16.276], [7.447, 10.14, 6.896], [9.713, 9.026, 15.785], [5.731, 2.666, 12.486], [5.758, 5.919, 14.366], [1.672, 4.964, 11.908], [0.41, 5.988, 12.381], [3.98, 4.497, 8.374], [5.157, 0.792, 7.728], [2.346, 5.421, 10.448], [8.706, 9.918, 11.498], [3.642, 0.908, 11.116], [7.414, 4.981, 6.833], [8.26, 8.645, 10.627], [9.22, 7.372, 10.867], [7.706, 6.662, 19.345], [1.068, 0.348, 17.864], [9.72, 9.969, 17.57], [7.279, 5.584, 17.631], [3.866, 7.864, 17.86], [5.96, 5.413, 19.772], [0.499, 3.139, 18.168], [9.716, 6.367, 15.882], [9.652, 5.412, 19.175], [9.454, 2.776, 20.041], [2.434, 9.617, 23.651], [6.019, 7.908, 19.552], [2.432, 2.932, 22.126], [2.572, 4.016, 18.164], [5.932, 8.181, 22.131], [0.558, 6.855, 19.553], [4.182, 6.778, 21.645], [0.684, 8.281, 18.104], [9.434, 9.613, 23.656], [7.682, 9.3, 21.838], [2.432, 1.556, 23.598], [2.479, 7.988, 20.023], [4.174, 2.718, 17.996], [4.184, 0.267, 23.223], [2.404, 9.312, 18.423], [0.186, 2.835, 16.079], [2.433, 6.807, 23.601], [0.683, 9.3, 21.835], [0.686, 6.779, 21.644], [2.576, 0.223, 19.829], [0.682, 4.05, 21.833], [5.933, 2.933, 22.126], [7.684, 0.266, 23.224], [2.43, 4.365, 23.652], [7.681, 6.78, 21.645], [7.789, 0.156, 17.781], [4.182, 1.529, 21.642], [7.683, 5.516, 23.224], [0.685, 1.528, 21.64], [9.433, 2.932, 22.125], [9.646, 1.196, 16.388], [5.934, 4.361, 23.655], [7.42, 7.6, 15.479], [4.182, 5.516, 23.226], [7.684, 1.528, 21.641], [1.503, 0.482, 13.865], [0.684, 5.516, 23.223], [9.433, 6.803, 23.598], [0.728, 1.465, 19.552], [4.183, 4.051, 21.838], [6.496, 0.162, 15.681], [9.433, 8.182, 22.13], [5.834, 0.198, 19.31], [4.186, 9.303, 21.834], [9.433, 1.552, 23.594], [8.35, 8.065, 17.749], [2.434, 8.183, 22.128], [4.259, 1.397, 19.518], [0.684, 0.267, 23.222], [9.351, 7.814, 20.096], [4.261, 6.592, 19.435], [9.549, 0.298, 19.548], [5.932, 9.61, 23.66], [1.488, 2.148, 14.773], [9.434, 4.363, 23.653], [2.42, 2.793, 19.928], [7.672, 1.319, 19.478], [3.881, 10.447, 17.324], [5.971, 4.039, 18.207], [5.934, 1.551, 23.593], [7.684, 4.051, 21.836], [5.93, 6.802, 23.601], [4.251, 0.631, 14.628], [3.051, 6.557, 15.528], [7.6, 1.947, 16.08], [7.613, 2.753, 18.07], [2.201, 9.738, 15.321], [9.022, 3.609, 15.385], [6.119, 9.328, 17.576], [2.44, 5.07, 13.324], [3.872, 7.512, 16.312], [1.214, 5.976, 14.929], [6.551, 7.645, 13.561], [2.212, 5.565, 19.336], [4.68, 8.686, 15.667], [5.914, 2.685, 19.991], [4.638, 3.521, 13.204], [7.558, 5.284, 15.479], [4.235, 4.668, 14.842], [9.86, 3.906, 19.079], [4.242, 5.222, 17.847]]}, "structure_after_r2SCAN": {"cell_angstrom": [10.5, 10.5, 29.0], "elements": "Si Si O O O Si O Si Si O O Si O O Si O O O O O O Si O O Si Si Si Si O O O Si O O O O Si O Si O O O O O Si O O O Si O O Si O Si O O Si O O O Si O Si O O O O O Si O Si O Hf O Hf O O O O O O O O O Hf Hf Hf Hf O O O O O O O Hf Hf Hf O O O O O Hf Hf O O O O Hf O Hf O O O Hf O Hf Hf O Hf O O Hf O O O O Hf Hf Hf O Hf O O O O O Hf O Hf O O O O O Lu O O O Lu O Be Lu Lu O O O O Lu Lu Be O", "tags": "1101001110111000010010110100001001100010000000110111110001011111001110111111111111212121212221121122212222212222121221221212122121211121211112221111111111111111111", "positions_angstrom": [[9.282, 6.082, 11.843], [5.763, 7.551, 9.657], [6.332, 1.3, 5.34], [2.684, 1.866, 10.236], [5.314, 8.679, 8.548], [4.929, 1.329, 6.194], [6.594, 4.236, 15.756], [8.035, 3.485, 10.662], [9.464, 0.798, 11.641], [9.841, 3.925, 7.067], [6.522, 3.657, 11.141], [4.193, 10.52, 15.432], [1.128, 3.48, 11.599], [1.359, 10.039, 5.587], [8.41, 9.022, 7.534], [3.289, 8.158, 5.767], [5.456, 6.79, 6.564], [8.968, 4.564, 11.414], [3.045, 9.826, 7.78], [9.927, 9.384, 7.105], [4.525, 6.648, 10.174], [8.284, 3.799, 7.529], [2.6, 0.275, 12.396], [9.975, 0.893, 13.157], [10.483, 0.13, 6.232], [9.441, 8.375, 15.648], [7.74, 1.018, 6.115], [6.879, 6.454, 7.258], [4.402, 2.863, 6.274], [0.426, 1.409, 7.102], [0.308, 0.974, 10.747], [3.821, 6.833, 6.546], [3.861, 0.31, 5.504], [6.355, 10.147, 12.888], [6.776, 2.274, 13.384], [8.003, 7.577, 6.929], [0.567, 2.962, 7.494], [3.082, 6.84, 8.025], [1.161, 2.323, 10.447], [7.867, 2.301, 7.101], [8.279, 9.181, 9.126], [9.19, 0.723, 5.361], [6.716, 6.516, 8.877], [3.444, 5.372, 5.92], [4.472, 10.071, 8.553], [1.948, 3.514, 6.919], [4.788, 1.8, 11.754], [4.208, 10.325, 10.142], [2.856, 9.693, 6.15], [8.295, 6.572, 13.002], [8.487, 1.962, 11.036], [3.445, 5.811, 9.249], [6.693, 8.144, 10.912], [6.215, 0.819, 13.92], [8.104, 3.951, 9.121], [0.556, 2.949, 9.112], [3.469, 4.04, 6.869], [2.328, 4.663, 15.864], [7.447, 10.14, 6.896], [10.442, 9.622, 15.305], [5.678, 3.009, 12.347], [5.996, 6.598, 14.614], [1.66, 5.012, 11.769], [0.384, 6.011, 12.228], [3.98, 4.497, 8.374], [5.157, 0.792, 7.728], [2.266, 5.444, 10.298], [8.835, 9.774, 11.518], [3.563, 0.898, 11.212], [7.414, 4.981, 6.833], [8.301, 8.578, 10.587], [9.171, 7.222, 10.668], [8.202, 7.274, 18.939], [1.524, 0.957, 17.471], [10.167, 10.502, 17.31], [7.803, 6.153, 17.293], [4.314, 8.373, 17.417], [6.436, 6.034, 19.388], [0.978, 3.724, 17.803], [10.157, 6.943, 15.423], [10.17, 6.012, 18.78], [9.927, 3.397, 19.655], [2.928, 10.261, 23.248], [6.536, 8.519, 19.074], [2.926, 3.576, 21.722], [3.051, 4.566, 17.815], [6.425, 8.825, 21.728], [1.056, 7.462, 19.167], [4.676, 7.422, 21.242], [1.145, 8.867, 17.724], [9.927, 10.257, 23.253], [8.176, 9.944, 21.435], [2.925, 2.2, 23.195], [2.974, 8.614, 19.603], [4.641, 3.278, 17.604], [4.678, 0.911, 22.82], [2.875, 9.894, 17.95], [0.656, 3.244, 15.739], [2.926, 7.451, 23.198], [1.176, 9.944, 21.432], [1.179, 7.423, 21.241], [3.052, 0.822, 19.393], [1.176, 4.694, 21.43], [6.426, 3.577, 21.722], [8.177, 0.91, 22.821], [2.924, 5.009, 23.249], [8.174, 7.424, 21.242], [8.245, 0.646, 17.513], [4.675, 2.173, 21.238], [8.177, 6.16, 22.821], [1.179, 2.172, 21.237], [9.926, 3.576, 21.722], [10.02, 1.677, 16.075], [6.428, 5.005, 23.252], [8.015, 8.325, 14.937], [4.676, 6.16, 22.823], [8.178, 2.172, 21.238], [1.3, 0.435, 13.952], [1.177, 6.16, 22.82], [9.927, 7.447, 23.195], [1.23, 2.062, 19.165], [4.677, 4.695, 21.434], [6.99, 0.658, 15.343], [9.926, 8.826, 21.726], [6.319, 0.802, 19.015], [4.679, 9.947, 21.431], [9.926, 2.196, 23.191], [8.954, 8.659, 17.231], [2.927, 8.827, 21.725], [4.737, 1.966, 19.133], [1.177, 0.911, 22.818], [9.836, 8.451, 19.673], [4.725, 7.186, 19.004], [10.058, 0.909, 19.181], [6.426, 10.254, 23.256], [1.697, 2.2, 14.452], [9.927, 5.007, 23.25], [2.913, 3.403, 19.556], [8.146, 1.917, 19.11], [4.492, 10.967, 17.012], [6.482, 4.609, 17.852], [6.427, 2.195, 23.19], [8.177, 4.695, 21.432], [6.424, 7.446, 23.197], [4.653, 1.132, 14.387], [3.338, 7.085, 15.164], [8.027, 2.518, 15.641], [8.107, 3.293, 17.671], [2.639, 10.11, 15.397], [9.564, 4.141, 15.041], [6.544, 9.919, 17.249], [2.569, 5.285, 13.053], [4.348, 7.958, 15.856], [1.572, 6.313, 14.588], [6.63, 8.146, 13.398], [2.715, 6.174, 18.929], [5.129, 9.176, 15.224], [6.403, 3.308, 19.595], [4.883, 4.101, 13.114], [8.027, 5.861, 15.144], [4.605, 5.128, 14.845], [10.333, 4.498, 18.668], [4.731, 5.759, 17.432]]}, "run_times": ["melt and quench of 2 cells with the learned potential PET-MAD, 64 runs (163 atoms): 2,660 to 5,688 s each on 4 vCPUs (AMD EPYC, Intel Xeon).", "r²SCAN relaxation, 128 runs (163 atoms): 134 to 571 s each on 16 vCPUs (AMD EPYC, Intel Xeon).", "HSE06 single point, 4 runs (163 atoms): 427 to 854 s each on 16 vCPUs (AMD EPYC, Intel Xeon)."]}